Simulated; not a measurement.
{"property": "XPS core-level shifts at a defect", "host": "rock-salt MgO", "formula": "MgO", "space_group": "Fm-3m", "defect": "Na on a site of Mg next to a vacancy of O", "symbol": "Na_Mg–v_O(-1)", "charge": -1, "series": ["Core-level shifts of Na in rock-salt MgO", "Core-level shifts of the host's atoms around a guest on a site of Mg next to a vacancy of O in rock-salt MgO"], "method": "Every value is calculated by DFT, and not measured, in the plane-wave PAW program VASP 6.6.1. The cell has 160 sites, on a lattice from r²SCAN in our DFT code, with one mean-value k-point, a cutoff of 410 eV, a finer grid for the density than usual and the PAW files Mg_GW, Na_pv and O. The start is the lowest state of this charge in an earlier search of many sites, shapes and spins, in r²SCAN and HSE06. Its relaxation is in the meta-GGA r²SCAN, as a closed shell. That state's bonds, charges and core levels are used to choose at most three atoms, within 5.5 Å of the defect. On that structure, r²SCAN, the screened hybrid HSE06 and the GGA PBEsol give each one's binding energy as the difference of two total energies (ΔSCF), without and with a whole core hole. Its electron leaves the cell, the valence electrons relax, and the atoms and the other core electrons are held. The hole has no spin, and there is no spin–orbit coupling. Such an energy holds a constant of the PAW file, so only its shift is given, from a reference in the same supercell. Our own code aligns each cell with the perfect one by its far atoms' core levels, and takes out the potential of a charged defect's images, as Kumagai and Oba's point charges (Phys. Rev. B 89, 195205) in the crystal's calculated static permittivity. Bader charges are from critic2, with the smooth valence density summed in the whole density's basins, so they can differ from all-electron ones. The warm-ups start from neutral atoms' density, which in a charged cell draws a harmless warning from VASP's mixer (BRMIX).", "definitions": "A positive shift is to a higher binding energy. It's that between two peaks of one sample, with one Fermi level, in the limit of few defects. A defect that moves the Fermi level also moves all the peaks together, which isn't counted. A charged defect's own potential is counted, with no screening by free carriers or by a nearby defect of the other sign. The initial-state part is from the Kohn–Sham core level in the ground state, and the screening part is the rest, which is negative where the electrons screen the hole better than at the reference. The final state is the one that an SCF with a closed shell reached, and there are no satellites, widths or intensities. Few atoms lie beside a dilute defect, so a shift doesn't show that its peak could be seen. A small v is a vacancy.", "lab_check": "This method missed its lab check, whose mark was a mean miss of 25%. On 36 shifts of a host's atom with one or two known bonds changed, r²SCAN's mean miss was 0.63 eV, or 56% of the measured shifts' mean size (59% in HSE06 and 52% in PBEsol). Of the 34 that were measured at 0.3 eV or more, it gave 33 the right sign and 1 almost no shift, but it gave the smaller shift of Si–H in silicon the wrong sign. All are lines of O, C, Si, Ge or As, so no metal's line was checked, and none was measured at a lone defect in a bulk crystal. They are of the same bond at a surface, at an interface or in a film, where its strain, screening and charge differ. Our shift was too large in 13 of the 14 where our defect was charged (mostly O–H), and too small in 15 of the 22 where it was neutral. On 6 shifts between two forms of a guest, mostly in heavily doped or implanted samples, r²SCAN's mean miss was 2.55 eV (89%), with every sign right. Most of that miss is from two shifts in SiO₂ between forms of opposite charge, which it made about 2.5 times too large.", "known_error": "In our tests in r²SCAN, a cell about twice as large moved 35 shifts at 16 charged defects by a mean 0.02 eV (1.5% of their mean size) and at most 0.08, and 12 shifts at 6 neutral ones by a mean 0.04 eV (6%) and at most 0.15, at a deep defect in silicon. A cutoff of 600 eV with harder PAW files for the light elements moved 20 shifts by a mean 0.01 eV (0.7%). Like atoms' core levels in the perfect cells differ by up to 0.04 eV, and mostly by under 0.01, so a shift of under 0.1 eV means little. Searching 61 defects again, with three times the random moves, found a lower state at 7 of their 183 stable charges (4%).", "notes": ["In r²SCAN 1.23 electrons lie in Bader basins with no nucleus, in the vacancy or in bonds, and no atom's charge counts them.", "In our test on one pair of gas molecules, the frozen core of this PAW file for Mg made the Mg 2p shift 13% larger than all-electron ΔSCF's in PySCF."], "lines": [{"line": "Na 1s", "atom": "Na1", "which": "the defect's own Na", "neighbours_in_r²SCAN": "5 O at 2.22 to 2.24 Å", "Bader_charge_in_r²SCAN_e": 0.8, "against": "the line of Na_Mg(-1) in the same crystal", "shift_eV": {"r²SCAN": -0.18, "HSE06": -0.17, "PBEsol": -0.14}, "agreement_between_methods": "The three methods agree on the sign. They span 0.04 eV, or 24% of their mean size.", "parts_in_r²SCAN_eV": {"initial_state": 0.14, "screening": -0.32}, "alignment_and_images_included_in_r²SCAN_eV": -0.03, "reference_sites_in_r²SCAN": [{"neighbours": "6 O at 2.22 Å", "Bader_charge_e": 0.82}]}, {"line": "O 1s", "atom": "O11", "which": "the O whose bonds the defect changes most, or one of several such, which is on or near a site of its own, 2.2 Å from the nearest part of the defect", "neighbours_in_r²SCAN": "5 Mg at 2.01 to 2.09 Å and 1 Na at 2.24 Å", "Bader_charge_in_r²SCAN_e": -1.66, "against": "the line of O in the perfect crystal", "shift_eV": {"r²SCAN": -0.8, "HSE06": -0.8, "PBEsol": -0.77}, "agreement_between_methods": "The three methods agree on the sign. They span 0.03 eV, or 4% of their mean size.", "parts_in_r²SCAN_eV": {"initial_state": -0.84, "screening": 0.04}, "alignment_and_images_included_in_r²SCAN_eV": -0.38, "reference_sites_in_r²SCAN": [{"neighbours": "6 Mg at 2.10 Å", "Bader_charge_e": -1.67}]}, {"line": "Mg 2p", "atom": "Mg2", "which": "the Mg whose bonds the defect changes most, or one of several such, which is on or near a site of its own, 2.1 Å from the nearest part of the defect", "neighbours_in_r²SCAN": "5 O at 2.12 Å", "Bader_charge_in_r²SCAN_e": 1.62, "against": "the line of Mg in the perfect crystal", "shift_eV": {"r²SCAN": -0.84, "HSE06": -0.81, "PBEsol": -0.74}, "agreement_between_methods": "The three methods agree on the sign. They span 0.10 eV, or 13% of their mean size.", "parts_in_r²SCAN_eV": {"initial_state": -0.42, "screening": -0.42}, "alignment_and_images_included_in_r²SCAN_eV": -0.39, "reference_sites_in_r²SCAN": [{"neighbours": "6 O at 2.10 Å", "Bader_charge_e": 1.67}]}], "structure_in_r²SCAN": {"shape": "One Na lies on a 6-fold site of Mg, with 5 O at 2.22 to 2.24 Å. A 6-fold site of O is empty, 2.07 Å from the Na.", "largest_force_eV_per_Å": 0.02, "triplet_above_the_closed_shell_at_this_structure_and_k_point_eV": 3.07, "nearest_and_most_shifted_atoms": {"columns": "atom, x, y and z (Å from the defect's middle), Bader charge (e), and initial-state shift (eV; Mg 2p, Na 1s and O 1s) from its own site in the perfect crystal, or for one of the defect's own atoms from its reference", "rows": ["Na1 -1.036 -0.001 0.001 +0.80 +0.14", "Mg2 3.113 0.001 0.001 +1.62 -0.42", "Mg3 1.021 0.002 -2.121 +1.63 -0.37", "Mg4 1.019 0.000 2.120 +1.63 -0.37", "Mg5 1.021 -2.121 -0.001 +1.63 -0.37", "Mg6 1.021 2.123 -0.001 +1.63 -0.37", "O7 -1.066 0.002 2.221 -1.66 -0.84", "O8 -1.066 -2.222 -0.002 -1.66 -0.84", "O9 -1.064 0.002 -2.223 -1.66 -0.84", "O10 -1.066 2.224 -0.002 -1.66 -0.84", "O11 -3.273 0.001 -0.001 -1.66 -0.84", "Mg12 -1.064 -2.084 2.083 +1.67 -0.37", "Mg13 -1.062 2.085 2.082 +1.67 -0.37", "Mg14 -1.062 2.085 -2.084 +1.67 -0.37", "Mg15 -1.062 -2.084 -2.085 +1.67 -0.37", "Mg16 -3.146 -2.081 -0.001 +1.67 -0.37", "Mg17 -1.070 0.001 4.222 +1.67 -0.52", "Mg18 -1.068 -4.223 -0.002 +1.67 -0.51", "Mg19 -1.065 0.001 -4.224 +1.67 -0.52"]}, "references": {"Na_Mg(-1)": "One Na lies on a 6-fold site of Mg, with 6 O at 2.22 Å."}, "primitive_cell_Å": ["2.1019 -2.1019 0.0000", "-2.1019 0.0000 -2.1019", "2.1019 2.1019 0.0000"], "supercell_matrix": [[1, 4, 5], [-1, -2, 3], [3, -2, -1]], "nearest_image_Å": 12.6}, "run_times": ["r²SCAN relaxation in VASP, with core levels and a triplet's single point, 2 runs (159 to 160 atoms): 269 to 481 s each on 16 vCPUs (AMD EPYC).", "r²SCAN relaxation of the perfect cell in VASP, with core levels (160 atoms): 172 s on 16 vCPUs (AMD EPYC).", "r²SCAN single point in VASP, and its Bader charges in critic2, 3 runs (159 to 160 atoms): 252 to 406 s each on 16 vCPUs (AMD EPYC, Intel Xeon).", "r²SCAN single points without a core hole and with each, in VASP, from a semilocal warm-up, 4 runs (159 to 160 atoms): 284 to 701 s each on 16 vCPUs (AMD EPYC, Intel Xeon).", "HSE06 single point without a core hole, in VASP, from a semilocal warm-up, 3 runs (159 to 160 atoms): 680 to 738 s each on 16 vCPUs (AMD EPYC).", "HSE06 single point with a core hole, in VASP, from a semilocal warm-up, 6 runs (159 to 160 atoms): 465 to 887 s each on 16 vCPUs (AMD EPYC).", "PBEsol single points without a core hole and with each, in VASP, from a semilocal warm-up, 4 runs (159 to 160 atoms): 120 to 221 s each on 16 vCPUs (AMD EPYC, Intel Xeon).", "PBEsol single point without a core hole, in VASP, from a semilocal warm-up (160 atoms): 72 s on 16 vCPUs (AMD EPYC)."]}